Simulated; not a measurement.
{"material": "amorphous Ta₆₀Hf₃₅N₅", "nominal_atomic_percent": {"Hf": 35.0, "N": 5.0, "Ta": 60.0}, "how_its_cells_were_made": "The learned potential PET-MAD-S 1.6 cooled 6 melts of about 100 atoms (starting temperature 4500 K) at 99 to 300 K/ps, with its pressure corrected to DFT's, to 45% of their starting temperature, and then to 300 K in a few ps. VASP, in r²SCAN at one k-point, without spin, then relaxed each glass's atoms and volume at 0 K. Springs keep nitrogen atoms from pairing while a cell is hot, so a real melt might lose that nitrogen as gas. So fast a quench leaves more disorder than a real glass has, and the composition may really crystallise or unmix.", "cell": "Number 2 of 6. One cell's values scatter about the glass's.", "atoms_in_the_cell": {"Hf": 35, "N": 5, "Ta": 59}, "structure": {"method": "A learned potential's quench, relaxed in r²SCAN by VASP.", "cubic_cell_side_angstrom": 12.394, "positions_angstrom": {"Hf": [[3.87, 11.26, 9.38], [11.05, 9.67, 12.06], [3.16, 1.78, 7.96], [4.4, 11.88, 6.01], [11.19, 12.07, 7.04], [12.12, 1.25, 11.91], [6.52, 3.76, 1.66], [11.04, 9.66, 2.5], [9.55, 12.06, 0.16], [4.07, 8.23, 2.01], [12.11, 5.54, 8.88], [8.43, 5.82, 3.7], [10.13, 5.28, 6.73], [8.22, 7.51, 6.23], [5.59, 1.44, 9.89], [8.98, 4.92, 0.72], [1.36, 7.5, 6.57], [11.84, 4.37, 11.99], [8.28, 0.16, 6.04], [5.25, 1.73, 3.66], [8.61, 2.23, 11.61], [1.62, 10.25, 1.9], [1.03, 7.77, 3.46], [1.36, 10.85, 11.19], [8.0, 2.8, 8.64], [2.66, 5.09, 7.92], [1.51, 10.31, 7.7], [6.6, 8.46, 8.69], [8.14, 2.44, 3.96], [1.34, 0.15, 5.8], [6.53, 11.41, 8.31], [9.13, 0.17, 9.32], [0.34, 2.99, 6.84], [7.49, 9.95, 0.92], [4.26, 11.22, 0.48]], "N": [[6.79, 5.44, 0.26], [1.51, 6.75, 8.74], [4.87, 0.38, 7.99], [6.75, 6.14, 5.16], [3.8, 10.35, 2.53]], "Ta": [[0.24, 10.15, 4.83], [5.23, 6.29, 6.79], [5.36, 3.9, 8.18], [3.29, 3.68, 2.62], [10.75, 7.42, 4.53], [9.42, 7.63, 1.35], [7.59, 6.98, 11.2], [5.78, 10.9, 3.2], [6.85, 10.14, 5.66], [3.12, 12.19, 3.4], [10.03, 2.12, 1.83], [1.1, 3.17, 9.8], [6.01, 1.72, 6.78], [9.86, 2.43, 6.61], [3.84, 3.68, 10.41], [7.05, 0.7, 1.43], [12.06, 0.14, 2.31], [5.82, 7.91, 4.41], [1.91, 5.8, 1.58], [11.46, 5.84, 2.3], [8.68, 11.9, 3.11], [9.0, 10.16, 7.74], [2.11, 3.46, 0.04], [8.54, 9.75, 10.57], [5.43, 5.2, 3.75], [10.95, 2.45, 9.24], [3.29, 6.5, 4.57], [4.72, 2.06, 0.41], [10.72, 6.87, 11.36], [7.53, 5.73, 8.5], [2.76, 0.99, 10.99], [4.4, 8.97, 6.77], [0.24, 3.14, 2.13], [6.62, 4.21, 10.96], [9.87, 10.28, 5.07], [6.74, 7.03, 1.6], [3.9, 3.66, 5.61], [9.49, 4.79, 10.18], [5.47, 8.92, 11.33], [2.19, 1.04, 1.33], [4.92, 6.28, 9.84], [7.32, 4.3, 6.06], [1.96, 5.88, 10.81], [3.02, 9.58, 4.55], [2.96, 8.27, 11.79], [4.46, 5.54, 0.26], [0.71, 0.47, 9.05], [10.88, 1.06, 4.49], [8.28, 8.82, 3.48], [11.26, 10.67, 9.51], [0.96, 4.97, 4.59], [3.12, 8.17, 9.05], [0.34, 8.3, 9.66], [10.78, 3.9, 4.2], [11.28, 8.78, 7.05], [0.48, 7.74, 0.38], [1.67, 2.24, 4.27], [6.73, 11.68, 11.23], [9.64, 7.62, 8.98]]}}, "density": {"method": "The volume that VASP's r²SCAN gave after the learned potential's quench.", "known_error": "Against 31 measured amorphous metals it was 3% high on average, and its root-mean-square error in a change was 9%.", "g_per_cm3": 14.8}, "resistivity": {"method": "Calculated by the Kubo–Greenwood formula, in r²SCAN without spin, by our plane-wave PAW DFT code, at 500 eV on a shifted 3×3×3 mesh. The formula's delta function is broadened to a half-width of 0.1 eV at 1/e of its height. The conductivity is averaged over the axes. The structure is VASP's relaxed one, with no thermal motion, so the temperature enters only by the Fermi function. Spin–orbit coupling, localisation beyond the cell, and a real sample's impurities, voids and surfaces are left out.", "known_error": "It narrowly missed our bar on 93 measured amorphous metals with under 40% of Mn, Fe and Co. It was about 10% low on average, and the root-mean-square error of the logarithm was 26% (32% among films), against 53% for one constant. By a split made afterwards, the 71 that are based on transition metals give 21% against 28%, with 83% of clearly different pairs in the right order, where our bar is 85%. All ten that measure over 300 µΩ cm came out at 0.4 to 0.7 of that. Only one of the 93 held nitrogen, and none was a boride or phosphide of an early transition metal.", "at_300_k_microohm_cm": 172.0, "at_other_broadenings_microohm_cm": {"0.05 eV": 171.0, "0.2 eV": 166.0, "0.4 eV": 154.0}, "notes_on_the_results": {"cautions": ["Among the checked alloys that were calculated at 100 to 200 µΩ cm, one constant did as well as this method (22%), so a small difference from another such alloy may not be real."]}}, "density_of_states": {"method": "Our sums over the same levels, in r²SCAN without spin, by our plane-wave PAW DFT code, each broadened by exp(−x²/s²) with s = 0.15 eV, and counting both spins.", "known_error": "It wasn't checked against measurements. A measured Sommerfeld coefficient is larger than the bare one, by the electrons' coupling to vibrations and spins.", "at_the_fermi_level_per_ev_and_atom": 0.81}, "run_times": ["r²SCAN ground state and Kubo–Greenwood sums in our DFT code (99 atoms): 565 s on 16 vCPUs (AMD EPYC)."]}